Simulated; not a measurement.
{"formula": "Zr2SeS3", "space_group": "C2/m", "property": "point defect", "of": {"defect": "interstitial Zr"}, "method": {"name": "HSE06 supercell at one k-point, with the atoms held where r²SCAN+rVV10 left them after a search in PBEsol, and corrected for its size", "program": "VASP 6.6.1, with our DFT code for the band gap and the permittivities, our DFT code for the step to the valence-band top, and pydefect 0.10.1 for the correction", "known_error": "This sort of defect wasn't checked systematically, but donors' levels deeper than 0.1 eV were 0.3 eV from measured ones on average, and anion vacancies' 0.5 eV. Any check of this hybrid's levels against measurement, here or in the notes, used r²SCAN's step from the supercell's highest filled level to the valence-band top. None was repeated with the hybrid's own step, which is used here. That step is calculated in our DFT code, and is taken to be the same in VASP."}, "notes": ["Charges from +4 to +2 were calculated, in a supercell of 48 atoms whose images lie 9.8 Å apart. There, at one mean-value k-point, away from Γ, VASP relaxed eight defect structures with PBEsol, and then, with r²SCAN+rVV10, the best at each charge that the defect held. A relaxation stops, often at its first step in the second functional, once it is predicted to gain under 4 meV more in the first or 8 meV in the second, and that gain is counted. One that runs out of steps may have up to 50 meV left. The size correction (after Kumagai and Oba) uses a static permittivity of 5 to 46 by axis.", "Each charge's spin was chosen at a k-point that splits degenerate levels, and in PBEsol unless another came close there, so a higher one may be the true one. Only its likeliest places were calculated, so a lower one may have been missed. Only the nearest neighbours are listed, so longer bonds may be left out.", "A shallow level's depth isn't the hybrid's own, since the model takes its mass and permittivity from the study in r²SCAN."], "caution": "Some of these results are doubtful; see the notes after them.", "values": {"host_band_gap_eV": 1.34, "stable_charges": null, "transition_levels": [{"charges": "+4/+2", "above_valence_band_eV": null, "below_conduction_band_eV": null}, {"charges": "+2/+1", "above_valence_band_eV": null, "below_conduction_band_eV": null}, {"charges": "+1/0", "above_valence_band_eV": 1.33, "below_conduction_band_eV": 0.01, "kind": "shallow donor"}]}, "structure": {"cell": {"a": 16.075, "b": 3.707, "c": 12.832, "beta": 130.54}, "sites": [["Zr", "4i", 0.2457, 0, 0.1206], ["Zr", "4i", 0.2528, 0, 0.626], ["Se", "4i", 0.1209, 0, 0.6865], ["S", "4i", 0.1314, 0, 0.1949], ["S", "4i", 0.3677, 0, 0.0549], ["S", "4i", 0.3662, 0, 0.5518]], "relaxed_in": "r²SCAN+rVV10", "starting_structure": "a calculated one from the Alexandria database"}, "ground_state": {"method": "r²SCAN+rVV10", "program": "our DFT code", "energy_above_hull_meV_per_atom": 10, "magnetic_order": "none"}, "notes_on_the_results": {"notes": ["VASP then ran HSE06 on three of the defect's structures and on the perfect cell, with the atoms held. Those are the states that were stable in r²SCAN or might become so, with any other spin that lay lowest in PBEsol but that neither of the two could hold, and the hybrid hasn't tested any other charge. The valence-band top is the perfect cell's highest level, moved by HSE06's own step from its k-point to the true top, and the gap of 1.3 eV is HSE06's by our DFT code. The step from the perfect cell's highest filled level to the valence-band top is 0.12 eV, by two HSE06 runs in our DFT code on r²SCAN+rVV10's structures: the perfect supercell at its one k-point, and the crystal's own cell on a k-mesh. Having only one k-point shifts that level, usually downwards through the exact exchange, and counting the step from it cancels that error.", "A carrier is widely spread in the hybrid. In so small a cell its exchange with itself and the size correction then make its level too deep, so that isn't settled.", "As the Fermi level rises through the gap, the defect's charge seems to go from +4 to +2, then +1, then 0. (+4/+2) isn't settled, and came out 1.03 eV above the valence-band top and 0.32 eV below the conduction-band bottom. It takes more than one electron at once, but there the charge +3 lies 0.03 eV higher, so near that a negative U isn't shown. (+2/+1) is shallow: no supercell had that charge, and a hydrogen-like model with a calculated band mass of 0.51 free-electron masses binds it by roughly 0.054 eV. (+1/0) is shallow: no supercell had that charge, and a hydrogen-like model with a calculated band mass of 0.51 free-electron masses binds it by roughly 0.014 eV. No negative state was found to be stable in the gap.", "Counting from the valence-band top, the study from r²SCAN+rVV10's energies, in the same gap, has (+4/+3) at 1.07 eV; (+3/+2) at 1.10 eV; (+2/+1) shallow, about 0.054 eV from the conduction-band bottom by a hydrogen-like model; (+1/0) shallow, about 0.014 eV from the conduction-band bottom by a hydrogen-like model.", "At a charge of +4, it has 2 S at 2.59 Å and 4 Se at 2.66 Å. At a charge of +2, it has 6 S at 2.56 to 2.62 Å.", "At a charge of +2 a carrier has a wide orbital, which in so small a cell gains up to 0.11 eV too much by exchange with itself, so it may be bound that much less.", "Where Zr has a partly filled d or f shell, its levels are less sure, since its structures and spins come from semilocal functionals, and a hybrid too can misplace such a shell. No run was made at a charge of +1 and 0, so a deeper state there isn't ruled out. No run was made at a negative charge, since the search stops where PBEsol shows no level of the defect's own for more electrons, so such a state isn't ruled out.", "The remaining notes are on the crystal's structure and ground state.", "At its size, the gap in r²SCAN+rVV10 is typically 20 to 40% too narrow, by our tests, and can be under half the real one."]}, "run_times": {"this_property": ["Our DFT code, r²SCAN single point, 2 runs (12 atoms): 14 s (36 k-points) and 24 s (135 k-points) on 4 vCPUs (AMD EPYC).", "Our DFT code, r²SCAN single point with band energies, 2 runs (12 atoms, 80 k-points): 9 s (bands at 69 k-points) and 15 s (bands at 157 k-points) on 16 vCPUs (AMD EPYC).", "Our DFT code, HSE06 single point with band energies (12 atoms, 60 k-points, bands at 4 k-points): 2.8 min on 16 vCPUs (AMD EPYC).", "Our DFT code, r²SCAN single point with band energies (12 atoms, 81 k-points, bands at 4 k-points): 12 s on 4 vCPUs (AMD EPYC).", "Our DFT code, r²SCAN DFPT Γ-point phonons, permittivity and Born charges with their ground state (12 atoms, 80 k-points, 320-point k-mesh for the density and further k-points of its own for the field's response): 2.5 min on 16 vCPUs (AMD EPYC).", "pydefect, finite-size charge corrections, 14 runs: 2 to 3 s each on 4 vCPUs (AMD EPYC), summing to 32 s.", "Our DFT code, HSE06 single point of the perfect supercell for the step to the valence-band top (48 atoms, 1 k-point): 21 s on 16 vCPUs (Intel Xeon).", "Our DFT code, HSE06 single point with band edges for the step to the valence-band top (12 atoms, 63 k-points): 23 s on 16 vCPUs (Intel Xeon).", "Its runs, timed or not, include those on the perfect crystal, and the semilocal search for the defect's structures."]}}